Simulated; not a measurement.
{"material": "β-Al₁.₂₅In₀.₂₅Ga₀.₅O₃/β-Al₁.₂₅Ga₀.₇₅O₃ on β-Al₁.₂₅Ga₀.₇₅O₃(001)", "family": "junctions of β-Ga₂O₃'s alloys", "design": {"substrate": "beta-Al1.25Ga0.75O3", "face": "001", "first": "beta-Al1.25In0.25Ga0.5O3", "second": "beta-Al1.25Ga0.75O3"}, "junction": "β-Al₁.₂₅In₀.₂₅Ga₀.₅O₃/β-Al₁.₂₅Ga₀.₇₅O₃ on β-Al₁.₂₅Ga₀.₇₅O₃(001)", "structure": "β-gallia", "substrate": "β-Al₁.₂₅Ga₀.₇₅O₃", "face": "(001)", "method": {"program": "dft", "version": "0.2.0 for most permittivities and relaxations of superlattices", "settings": "PAW at 520 eV. Each layer is relaxed in r²SCAN as a strained bulk crystal. Its band edges are those of a dielectric-dependent hybrid, which is PBE0 with its share of exact exchange set once to the inverse of the layer's electronic permittivity in r²SCAN. r²SCAN adds the shifts from a finer k-mesh and from spin–orbit coupling. The potentials at the atoms of an r²SCAN superlattice line up the two layers, whose middles are held while the interfaces relax, and the barriers are the mean of its two interfaces'."}, "check_against_measurements": {"summary": "The barrier for electrons was compared with 10 measured junctions of β-(Al,Ga)₂O₃ on β-Ga₂O₃ (Bhuiyan et al., 2020, 2021 and 2023; Wakabayashi et al., 2018), each a valence offset from photoemission plus measured gaps, with up to 52% Al, which was rounded to eighths. Its mean error was 0.07 eV in a value and 0.12 eV in a change between two junctions, but nine of the ten come from one laboratory and are uncertain by 0.15 to 0.2 eV, and four are on (100), which isn't offered here since its calculated value depends by up to 0.2 eV on where the alloy's cell is cut. The barrier for holes, on which the type of alignment rests, failed its check, and the face's effect, alloys with In or more Al, other substrates and the gaps are unchecked.", "properties": {"barrier for electrons": {"bar": "met", "least_change_taken_as_resolved": "0.2 eV"}}, "failed": {"barrier for holes": "an error in a change of 0.133 eV, against a bar of 0.06 and 0.125 for predicting no change"}}, "warnings": "An alloy is one small ordered cell, the interfaces are undoped, and the atoms don't vibrate. Whether a layer could be grown, or would relax its strain, separate or take another structure, is untested.", "definitions": "The barrier for electrons is the second layer's conduction edge less the first's, and that for holes is the first's valence edge less the second's. Of the four methods, the last is the result, and the only one that the check against measurements speaks of. The substrate only sets the lattice in the plane. Strain is positive under tension, against a lattice that in an alloy is interpolated linearly between calculated ones.", "barriers_from_the_first_layer_into_the_second_eV": {"r²SCAN": {"electrons": 0.504, "holes": -0.006}, "HSE06": {"electrons": 0.529, "holes": 0.011}, "dielectric-dependent hybrid": {"electrons": 0.562, "holes": 0.054}, "that hybrid with spin–orbit coupling": {"electrons": 0.562, "holes": 0.055}}, "calculated_alignment": "between straddling and staggered, as one barrier is under 0.1 eV", "layers": [{"material": "β-Al₁.₂₅In₀.₂₅Ga₀.₅O₃", "is_an_ordered_model_of_an_alloy": true, "strains_along_the_cell_vectors_in_the_plane_percent": [-1.5, -1.56], "principal_strains_in_the_plane_percent": [-1.56, -1.5], "strain_along_the_growth_percent": 1.19, "mean_bonds_A": {"In–O": 2.117, "Al–O": 1.935, "Al–O in tetrahedra": 1.776, "Ga–O in tetrahedra": 1.829}, "electronic_permittivity_r2scan": 3.31, "share_of_exact_exchange": 0.303, "orbitals_of_the_edges_r2scan": {"valence": {"O 2p": 0.976, "Al 3p": 0.012}, "conduction": {"O 2s": 0.277, "O 2p": 0.12, "In 5s": 0.186, "In 5p": 0.009, "Al 3s": 0.144, "Al 3p": 0.015, "Ga 4s": 0.244}}, "gap_eV": {"r²SCAN": 3.704, "HSE06": 4.803, "dielectric-dependent hybrid": 6.084, "that hybrid with spin–orbit coupling": 6.085}, "structure_before_relaxing_A": {"symbols": ["O", "O", "O", "O", "O", "O", "O", "O", "O", "O", "O", "O", "In", "Al", "Al", "Al", "Al", "Ga", "Al", "Ga"], "cell": [[11.975, 0.0, 0.0], [0.0, 2.958, 0.0], [-1.350485, 0.0, 5.636877]], "positions": [[1.827322, 0.0, 0.620056], [7.814822, 1.479, 0.620056], [5.592525, 0.0, 1.448677], [11.580025, 1.479, 1.448677], [9.313163, 0.0, 2.463315], [3.325663, 1.479, 2.463315], [1.311352, 0.0, 3.173562], [7.298852, 1.479, 3.173562], [5.031989, 0.0, 4.1882], [-0.955511, 1.479, 4.1882], [8.797193, 0.0, 5.016821], [2.809693, 1.479, 5.016821], [7.479448, 0.0, 1.769979], [1.491948, 1.479, 1.769979], [3.145067, 0.0, 3.866898], [9.132567, 1.479, 3.866898], [10.6204, 0.0, 1.15556], [4.6329, 1.479, 1.15556], [0.004114, 0.0, 4.481317], [5.991614, 1.479, 4.481317]]}, "structure_after_relaxing_A": {"symbols": ["O", "O", "O", "O", "O", "O", "O", "O", "O", "O", "O", "O", "In", "Al", "Al", "Al", "Al", "Ga", "Al", "Ga"], "cell": [[11.975, 0.0, 0.0], [0.0, 2.958, 0.0], [-1.332719, 0.0, 5.651473]], "positions": [[1.800275, 0.0, 0.642895], [7.950054, 1.479, 0.466997], [5.427953, -0.0, 1.336031], [11.6022, 1.479, 1.467505], [9.525458, 0.0, 2.588711], [3.213148, 1.479, 2.453924], [1.261573, -0.0, 3.165742], [7.42228, 1.479, 3.374752], [4.909105, -0.0, 4.106116], [-0.82285, 1.479, 4.285149], [9.028069, 0.0, 5.114066], [2.720366, 1.479, 4.891081], [7.477455, 0.0, 1.826551], [1.420904, 1.479, 1.797238], [3.070388, -0.0, 3.768243], [9.313588, 1.479, 3.989229], [10.689152, 0.0, 1.204716], [4.404873, 1.479, 1.028164], [0.082178, 0.0, 4.548698], [5.926643, 1.479, 4.458917]]}}, {"material": "β-Al₁.₂₅Ga₀.₇₅O₃", "is_an_ordered_model_of_an_alloy": true, "strains_along_the_cell_vectors_in_the_plane_percent": [0.0, 0.0], "principal_strains_in_the_plane_percent": [0.0, 0.0], "strain_along_the_growth_percent": -0.11, "mean_bonds_A": {"Al–O": 1.93, "Al–O in tetrahedra": 1.783, "Ga–O in tetrahedra": 1.836}, "electronic_permittivity_r2scan": 3.25, "share_of_exact_exchange": 0.308, "orbitals_of_the_edges_r2scan": {"valence": {"O 2p": 0.981, "Al 3p": 0.006, "Ga 4p": 0.006}, "conduction": {"O 2s": 0.308, "O 2p": 0.065, "Al 3s": 0.233, "Al 3p": 0.005, "Ga 4s": 0.38, "Ga 4p": 0.009}}, "gap_eV": {"r²SCAN": 4.203, "HSE06": 5.343, "dielectric-dependent hybrid": 6.701, "that hybrid with spin–orbit coupling": 6.701}, "structure_before_relaxing_A": {"symbols": ["O", "O", "O", "O", "O", "O", "O", "O", "O", "O", "O", "O", "Al", "Al", "Al", "Al", "Al", "Ga", "Ga", "Ga"], "cell": [[11.975, 0.0, 0.0], [0.0, 2.958, 0.0], [-1.372585, 0.0, 5.521966]], "positions": [[1.824891, 0.0, 0.607416], [7.812391, 1.479, 0.607416], [5.586846, 0.0, 1.419145], [11.574346, 1.479, 1.419145], [9.303506, 0.0, 2.413099], [3.316006, 1.479, 2.413099], [1.29891, 0.0, 3.108867], [7.28641, 1.479, 3.108867], [5.01557, 0.0, 4.102821], [-0.97193, 1.479, 4.102821], [8.777525, 0.0, 4.91455], [2.790025, 1.479, 4.91455], [7.472508, 0.0, 1.733897], [1.485008, 1.479, 1.733897], [3.129907, 0.0, 3.788069], [9.117407, 1.479, 3.788069], [10.61587, 0.0, 1.132003], [4.62837, 1.479, 1.132003], [-0.013455, 0.0, 4.389963], [5.974045, 1.479, 4.389963]]}, "structure_after_relaxing_A": {"symbols": ["O", "O", "O", "O", "O", "O", "O", "O", "O", "O", "O", "O", "Al", "Al", "Al", "Al", "Al", "Ga", "Ga", "Ga"], "cell": [[11.975, 0.0, 0.0], [0.0, 2.958, 0.0], [-1.40248, 0.0, 5.516134]], "positions": [[1.77551, 0.0, 0.654112], [7.805622, 1.479, 0.640788], [5.653427, 0.0, 1.434917], [11.550552, 1.479, 1.408937], [9.306945, -0.0, 2.388745], [3.261224, 1.479, 2.412826], [1.291428, -0.0, 3.087577], [7.324109, 1.479, 3.107372], [4.928849, -0.0, 4.078783], [-1.04264, 1.479, 4.078169], [8.811612, 0.0, 4.920395], [2.761918, 1.479, 4.868961], [7.490085, 0.0, 1.754527], [1.427447, 1.479, 1.753125], [3.104338, -0.0, 3.74991], [9.116916, 1.479, 3.78177], [10.609317, -0.0, 1.13047], [4.616356, 1.479, 1.125934], [-0.029895, 0.0, 4.397177], [5.962082, 1.479, 4.386839]]}}], "superlattice": {"thicknesses_A": {"β-Al₁.₂₅Ga₀.₇₅O₃": 13.8, "β-Al₁.₂₅In₀.₂₅Ga₀.₅O₃": 14.1}, "atoms_held": [1, 4, 7, 10, 13, 16, 19, 21, 23, 25, 26, 28, 31, 34, 37, 39, 41, 44, 46, 48, 51, 53, 54, 56, 58, 60, 63, 66, 69, 72, 75, 78, 80, 82, 85, 88, 91, 93, 95, 98], "structure_before_relaxing_A": {"symbols": ["O", "O", "O", "O", "O", "O", "O", "O", "O", "O", "O", "O", "O", "O", "O", "O", "O", "O", "O", "O", "O", "O", "O", "O", "O", "O", "O", "O", "O", "O", "Al", "Al", "Al", "Al", "Al", "Al", "Al", "Al", "Al", "Al", "Al", "Al", "Al", "Ga", "Ga", "Ga", "Ga", "Ga", "Ga", "Ga", "O", "O", "O", "O", "O", "O", "O", "O", "O", "O", "O", "O", "O", "O", "O", "O", "O", "O", "O", "O", "O", "O", "O", "O", "O", "O", "O", "O", "O", "O", "In", "In", "Al", "Al", "Al", "Al", "Al", "Al", "Al", "Al", "Al", "Al", "Ga", "Ga", "Al", "Al", "Al", "Ga", "Ga", "Ga"], "cell": [[11.975, 0.0, 0.0], [0.0, 2.958, 0.0], [5.137002, 0.0, 27.919018]], "positions": [[1.77551, 0.0, 0.654112], [12.34803, 0.0, 6.170246], [10.94555, 0.0, 11.68638], [7.805622, 1.479, 0.640788], [6.403142, 1.479, 6.156922], [5.000662, 1.479, 11.673056], [5.653427, 0.0, 1.434917], [4.250947, 0.0, 6.951051], [2.848467, 0.0, 12.467185], [11.550552, 1.479, 1.408937], [10.148072, 1.479, 6.925071], [8.745592, 1.479, 12.441205], [9.306945, 0.0, 2.388745], [7.904465, 0.0, 7.904879], [6.501985, 0.0, 13.421013], [3.261224, 1.479, 2.412826], [1.858744, 1.479, 7.92896], [12.431264, 1.479, 13.445094], [1.291428, 0.0, 3.087577], [11.863948, 0.0, 8.603711], [7.324109, 1.479, 3.107372], [5.921629, 1.479, 8.623506], [4.928849, 0.0, 4.078783], [3.526369, 0.0, 9.594917], [10.93236, 1.479, 4.078169], [9.52988, 1.479, 9.594303], [8.811612, 0.0, 4.920395], [7.409132, 0.0, 10.436529], [2.761918, 1.479, 4.868961], [13.334438, 1.479, 10.385095], [7.490085, 0.0, 1.754527], [6.087605, 0.0, 7.270661], [4.685125, 0.0, 12.786795], [1.427447, 1.479, 1.753125], [11.999967, 1.479, 7.269259], [10.597487, 1.479, 12.785393], [3.104338, 0.0, 3.74991], [13.676858, 0.0, 9.266044], [9.116916, 1.479, 3.78177], [7.714436, 1.479, 9.297904], [10.609317, 0.0, 1.13047], [9.206837, 0.0, 6.646604], [7.804357, 0.0, 12.162738], [4.616356, 1.479, 1.125934], [3.213876, 1.479, 6.642068], [13.786396, 1.479, 12.158202], [11.945105, 0.0, 4.397177], [10.542625, 0.0, 9.913311], [5.962082, 1.479, 4.386839], [4.559602, 1.479, 9.902973], [9.602715, 0.0, 17.258967], [8.269996, 0.0, 22.91044], [3.777494, 1.479, 17.083069], [14.419775, 1.479, 22.734542], [13.230393, 0.0, 17.952103], [11.897674, 0.0, 23.603576], [7.42964, 1.479, 18.083577], [6.096921, 1.479, 23.73505], [5.352898, 0.0, 19.204783], [15.995179, 0.0, 24.856256], [11.015588, 1.479, 19.069996], [9.682869, 1.479, 24.721469], [10.396732, 0.0, 14.130341], [9.064013, 0.0, 19.781814], [7.731294, 0.0, 25.433287], [4.582439, 1.479, 14.339351], [15.22472, 1.479, 19.990824], [13.892001, 1.479, 25.642297], [14.044264, 0.0, 15.070715], [12.711545, 0.0, 20.722188], [11.378826, 0.0, 26.373661], [8.312309, 1.479, 15.249748], [6.97959, 1.479, 20.901221], [5.646871, 1.479, 26.552694], [6.188228, 0.0, 16.078665], [4.855509, 0.0, 21.730138], [15.49779, 0.0, 27.381611], [11.855525, 1.479, 15.85568], [10.522806, 1.479, 21.507153], [9.190087, 1.479, 27.158626], [15.279895, 0.0, 18.442623], [13.947176, 0.0, 24.094096], [9.223344, 1.479, 18.41331], [7.890625, 1.479, 24.064783], [12.205547, 0.0, 14.732842], [10.872828, 0.0, 20.384315], [9.540109, 0.0, 26.035788], [6.473747, 1.479, 14.953828], [5.141028, 1.479, 20.605301], [15.783309, 1.479, 26.256774], [6.516592, 0.0, 17.820788], [5.183873, 0.0, 23.472261], [12.207313, 1.479, 17.644236], [10.874594, 1.479, 23.295709], [9.217337, 0.0, 15.513297], [7.884618, 0.0, 21.16477], [6.551899, 0.0, 26.816243], [3.086802, 1.479, 15.423516], [13.729083, 1.479, 21.074989], [12.396364, 1.479, 26.726462]]}, "structure_after_relaxing_A": {"symbols": ["O", "O", "O", "O", "O", "O", "O", "O", "O", "O", "O", "O", "O", "O", "O", "O", "O", "O", "O", "O", "O", "O", "O", "O", "O", "O", "O", "O", "O", "O", "Al", "Al", "Al", "Al", "Al", "Al", "Al", "Al", "Al", "Al", "Al", "Al", "Al", "Ga", "Ga", "Ga", "Ga", "Ga", "Ga", "Ga", "O", "O", "O", "O", "O", "O", "O", "O", "O", "O", "O", "O", "O", "O", "O", "O", "O", "O", "O", "O", "O", "O", "O", "O", "O", "O", "O", "O", "O", "O", "In", "In", "Al", "Al", "Al", "Al", "Al", "Al", "Al", "Al", "Al", "Al", "Ga", "Ga", "Al", "Al", "Al", "Ga", "Ga", "Ga"], "cell": [[11.975, 0.0, 0.0], [0.0, 2.958, 0.0], [5.137002, 0.0, 27.919018]], "positions": [[1.762253, 0.0, 0.585022], [12.34803, 0.0, 6.170246], [10.923491, 0.0, 11.709784], [7.777805, 1.479, 0.644971], [6.403142, 1.479, 6.156922], [5.030404, 1.479, 11.694768], [5.641064, 0.0, 1.394505], [4.250947, 0.0, 6.951051], [2.870484, 0.0, 12.500073], [11.563748, 1.479, 1.445274], [10.148072, 1.479, 6.925071], [8.735685, 1.479, 12.44959], [9.301853, 0.0, 2.386126], [7.904465, 0.0, 7.904879], [6.554942, 0.0, 13.483402], [3.259157, 1.479, 2.38695], [1.858744, 1.479, 7.92896], [12.423198, 1.479, 13.446339], [1.296549, 0.0, 3.076409], [11.863948, 0.0, 8.603711], [7.318829, 1.479, 3.105247], [5.921629, 1.479, 8.623506], [4.929578, 0.0, 4.064402], [3.526369, 0.0, 9.594917], [10.928141, 1.479, 4.086324], [9.52988, 1.479, 9.594303], [8.811612, 0.0, 4.920395], [7.408574, 0.0, 10.442192], [2.761918, 1.479, 4.868961], [13.342883, 1.479, 10.396063], [7.478456, 0.0, 1.761208], [6.087605, 0.0, 7.270661], [4.730988, 0.0, 12.830261], [1.43975, 1.479, 1.712505], [11.999967, 1.479, 7.269259], [10.568782, 1.479, 12.818048], [3.097044, 0.0, 3.740792], [13.676858, 0.0, 9.266044], [9.116681, 1.479, 3.783393], [7.714436, 1.479, 9.297904], [10.637114, 0.0, 1.158739], [9.206837, 0.0, 6.646604], [7.807431, 0.0, 12.172469], [4.598256, 1.479, 1.08504], [3.213876, 1.479, 6.642068], [13.799831, 1.479, 12.170051], [11.945105, 0.0, 4.397177], [10.542677, 0.0, 9.928703], [5.962082, 1.479, 4.386839], [4.565628, 1.479, 9.920349], [9.580419, 0.0, 17.248357], [8.269996, 0.0, 22.91044], [3.809535, 1.479, 17.070971], [14.419775, 1.479, 22.734542], [13.230393, 0.0, 17.952103], [11.89458, 0.0, 23.590622], [7.42964, 1.479, 18.083577], [6.104332, 1.479, 23.747382], [5.352898, 0.0, 19.204783], [15.977679, 0.0, 24.837707], [11.015588, 1.479, 19.069996], [9.697695, 1.479, 24.740319], [10.417195, 0.0, 14.166134], [9.064013, 0.0, 19.781814], [7.757995, 0.0, 25.459685], [4.577394, 1.479, 14.171372], [15.22472, 1.479, 19.990824], [13.881074, 1.479, 25.666011], [14.077278, 0.0, 15.130247], [12.711545, 0.0, 20.722188], [11.432879, 0.0, 26.387268], [8.272821, 1.479, 15.205791], [6.97959, 1.479, 20.901221], [5.615656, 1.479, 26.516682], [6.156221, 0.0, 16.04426], [4.855509, 0.0, 21.730138], [15.452187, 0.0, 27.347196], [11.866163, 1.479, 15.870903], [10.522806, 1.479, 21.507153], [9.290519, 1.479, 27.22055], [15.279895, 0.0, 18.442623], [13.924329, 0.0, 24.100436], [9.223344, 1.479, 18.41331], [7.90894, 1.479, 24.074679], [12.248092, 0.0, 14.769751], [10.872828, 0.0, 20.384315], [9.583828, 0.0, 26.078265], [6.415225, 1.479, 14.900381], [5.141028, 1.479, 20.605301], [15.758171, 1.479, 26.223431], [6.505611, 0.0, 17.802128], [5.183873, 0.0, 23.472261], [12.216851, 1.479, 17.651614], [10.874594, 1.479, 23.295709], [9.186339, 0.0, 15.50771], [7.884618, 0.0, 21.16477], [6.522789, 0.0, 26.776107], [3.15869, 1.479, 15.379175], [13.729083, 1.479, 21.074989], [12.424508, 1.479, 26.818008]]}}, "run_times": ["r²SCAN relaxation of a strained layer in the DFT code, 2 runs (20 atoms): 23 to 36 s each on 16 vCPUs (AMD EPYC).", "r²SCAN bands and permittivity of a strained layer in the DFT code, 2 runs (20 atoms): 89 to 93 s each on 16 vCPUs (AMD EPYC).", "r²SCAN, HSE06, dielectric-dependent hybrid and spin–orbit levels of a strained layer in the DFT code, 2 runs (20 atoms): 55 to 115 s each on 16 vCPUs (AMD EPYC).", "r²SCAN relaxation of the superlattice (100 atoms): 68 s on 16 vCPUs (AMD EPYC)."]}